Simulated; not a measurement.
{"material": "amorphous Si₈₂La₁₃Sr₅ oxynitride with 66% N", "family": "silicate glasses and oxynitrides", "design": {"base": "Si", "second": "La", "second_percent": 13, "third": "Sr", "third_percent": 5, "fourth": null, "fourth_percent": 0, "nitrogen": 66}, "nominal_atomic_percent": {"La": 5.38, "N": 38.7, "O": 19.93, "Si": 33.92, "Sr": 2.07}, "method": "One cell of this glass, which learned potentials quenched from the melt and DFT then relaxed. One cell's values scatter about the glass's. Springs kept the hot anions from pairing. So fast a quench leaves more disorder than a real glass has, and the composition may really crystallise or unmix. VASP then calculated the cells in r²SCAN+rVV10 at one k-point, without spin. A cell counts as relaxed if no force is over 0.15 eV/Å. A learned potential proposes how the ions follow a strain or a field, and directions in which it slides are pinned. That can leave one cell's modulus a fifth too high. The moduli are Voigt's averages, an upper bound. Neighbours are counted within 1.32 times the cation's usual distance to its three nearest anions, and their means are over the cations. The mean bond length averages each kind of bond's median. The formation energy is from the elements' crystals and molecules, whose runs had their own cutoff and k-meshes, with no correction. The electrons' responses are plain r²SCAN's. The spectrum is of independent electrons on a finer mesh, with the empty bands raised by HSE06's shift. Tauc's line is fitted where α is 30,000 to 200,000 per cm, and no gap is given where it ends well below the cells' lowest transitions. The index is at 633 nm, from ε∞ in a finite field, with that spectrum's dispersion.", "check_against_measurements": {"summary": "Against measurements on dense films and bulk glasses of oxides and oxynitrides, this method's mean error, and its root-mean-square error in a change, were: density 1% low and 5% (45 cases); Young's modulus 18% low and 21% (29 cases); index 1% high and 3% (34 cases); dielectric constant κ 3% low and 37% (76 cases); Tauc gap 13% low and 23% (31 cases, and 1 with no value). Over amorphous materials of all sorts, they were 1% high and 2% for 50 bond lengths, and 1% high and 13% for 53 coordination numbers. No formation energy or thermal conductivity was compared.", "properties": {"density": {"bar": "met", "least_change_taken_as_resolved": "12%"}, "Young's modulus": {"bar": "missed, with an error in a change of 21% (23% among films), against a bar of 11% and 64% for predicting no change", "least_change_taken_as_resolved": "26%"}, "refractive index": {"bar": "missed, with an error in a change of 4.1% among films, against a bar of 3.5% and 19% for predicting no change", "least_change_taken_as_resolved": "7%"}, "dielectric constant κ": {"bar": "missed, with an error in a change of 37% (45% among films), against a bar of 15% and 90% for predicting no change", "least_change_taken_as_resolved": "45%"}, "Tauc gap": {"bar": "missed, with an error in a change of 23%, against a bar of 9% and 39% for predicting no change", "least_change_taken_as_resolved": "26%"}, "mean bond length": {"bar": "missed, with an error in a change of 2.7% among films, against a bar of 2% and 22% for predicting no change", "least_change_taken_as_resolved": "4%"}, "mean coordination number": {"bar": "missed, with an error in a change of 13% (15% among films), against a bar of 10% and 69% for predicting no change", "least_change_taken_as_resolved": "17%"}}}, "atoms_in_the_cell": {"La": 5, "N": 39, "O": 19, "Si": 34, "Sr": 2}, "density_g_per_cm3": 3.417, "youngs_modulus_gpa": 133.414, "mean_coordination": 4.39, "mean_bond_length_angstrom": 1.946, "formation_energy_ev_per_atom": -1.731, "static_dielectric_constant": 9.307, "refractive_index": 1.924, "tauc_gap_ev": 4.138, "bulk_modulus_gpa": 89.427, "shear_modulus_gpa": 53.308, "electronic_dielectric_constant": 3.598, "hse06_gap_between_levels_at_gamma_ev": 3.787, "failures": [], "structure_from_the_learned_potential": {"cubic_cell_side_angstrom": 10.938, "positions_angstrom": {"La": [[7.341, 6.413, 4.216], [8.411, 10.905, 9.947], [5.771, 2.77, 10.526], [6.276, 0.352, 2.934], [1.108, 5.742, 6.134]], "N": [[3.942, 9.265, 0.378], [1.577, 10.754, 0.838], [1.373, 8.007, 0.623], [5.583, 6.225, 5.721], [3.397, 10.488, 5.027], [8.014, 2.339, 10.657], [1.157, 4.566, 1.803], [9.296, 4.005, 1.881], [3.626, 2.57, 8.377], [0.599, 0.47, 5.228], [9.068, 10.481, 5.656], [3.63, 4.324, 6.183], [10.048, 10.395, 3.016], [8.093, 10.585, 1.44], [8.04, 5.946, 9.022], [9.254, 7.727, 2.381], [2.19, 0.329, 7.527], [4.062, 2.924, 3.505], [1.549, 1.526, 2.976], [4.032, 0.432, 9.993], [6.275, 10.81, 5.402], [10.15, 0.482, 8.128], [7.428, 9.225, 3.667], [9.56, 5.028, 6.471], [10.898, 3.441, 4.359], [4.134, 4.308, 1.066], [5.683, 4.322, 8.609], [10.339, 1.606, 1.01], [1.959, 4.307, 10.083], [5.338, 2.54, 6.173], [0.184, 8.503, 4.613], [8.097, 4.063, 4.34], [5.605, 7.136, 8.342], [4.912, 0.233, 7.435], [6.454, 2.902, 2.172], [5.724, 5.537, 2.66], [3.021, 6.687, 7.218], [2.497, 2.327, 0.889], [7.506, 8.164, 6.238]], "O": [[2.405, 2.095, 5.396], [7.592, 1.07, 7.448], [3.339, 6.901, 9.925], [8.523, 1.693, 3.107], [1.3, 1.653, 9.482], [3.903, 9.029, 8.68], [2.874, 6.366, 4.638], [10.045, 9.327, 10.913], [3.798, 6.976, 1.481], [10.204, 3.986, 10.253], [5.962, 5.956, 10.802], [0.969, 3.755, 7.97], [10.708, 5.938, 8.696], [6.363, 9.859, 9.85], [4.849, 8.611, 6.223], [3.992, 0.583, 1.922], [9.385, 2.287, 6.145], [10.726, 5.915, 3.684], [1.091, 9.887, 9.405]], "Si": [[8.0, 3.281, 2.858], [0.715, 9.446, 0.014], [3.258, 10.831, 0.518], [1.06, 1.374, 1.29], [4.791, 9.755, 9.844], [9.384, 3.009, 0.384], [5.167, 3.936, 2.53], [6.036, 7.54, 6.714], [0.895, 1.999, 4.441], [7.616, 9.574, 5.33], [3.113, 1.922, 2.467], [2.109, 2.988, 8.968], [3.928, 2.949, 5.214], [6.168, 1.084, 6.643], [10.429, 7.495, 3.499], [9.184, 5.613, 7.947], [10.465, 10.16, 4.665], [2.378, 4.054, 0.815], [4.7, 3.642, 7.455], [4.72, 10.177, 6.018], [0.45, 4.575, 9.34], [3.919, 6.035, 5.863], [2.996, 7.803, 0.296], [9.177, 0.831, 6.829], [3.636, 0.827, 8.359], [3.885, 7.391, 8.46], [6.339, 5.822, 9.141], [9.324, 0.682, 2.087], [10.815, 4.415, 2.8], [0.799, 0.314, 8.567], [4.955, 5.858, 1.172], [8.674, 9.342, 2.524], [9.362, 3.708, 5.375], [2.195, 0.351, 5.845]], "Sr": [[9.798, 6.827, 0.136], [2.747, 8.451, 3.466]]}}, "structure_relaxed_by_dft": {"cubic_cell_side_angstrom": 10.913, "positions_angstrom": {"La": [[7.362, 6.403, 4.222], [8.403, 10.845, 9.907], [5.747, 2.747, 10.499], [6.266, 0.391, 2.934], [1.082, 5.751, 6.1]], "N": [[3.933, 9.229, 0.403], [1.572, 10.719, 0.849], [1.352, 7.968, 0.649], [5.571, 6.218, 5.709], [3.406, 10.472, 4.998], [7.983, 2.322, 10.619], [1.181, 4.596, 1.81], [9.284, 3.994, 1.855], [3.633, 2.565, 8.385], [0.61, 0.459, 5.199], [9.057, 10.459, 5.628], [3.607, 4.315, 6.195], [10.019, 10.355, 2.991], [8.043, 10.553, 1.439], [8.021, 5.955, 9.031], [9.201, 7.697, 2.361], [2.193, 0.319, 7.506], [4.05, 2.933, 3.503], [1.512, 1.581, 2.952], [4.039, 0.421, 9.988], [6.276, 10.796, 5.394], [10.133, 0.454, 8.112], [7.395, 9.186, 3.671], [9.511, 5.04, 6.441], [10.869, 3.454, 4.358], [4.136, 4.308, 1.068], [5.669, 4.328, 8.616], [10.303, 1.582, 0.955], [1.951, 4.317, 10.048], [5.342, 2.55, 6.17], [0.191, 8.47, 4.58], [8.069, 4.041, 4.323], [5.577, 7.13, 8.327], [4.912, 0.242, 7.425], [6.443, 2.87, 2.177], [5.757, 5.515, 2.653], [3.002, 6.691, 7.192], [2.496, 2.331, 0.869], [7.51, 8.154, 6.265]], "O": [[2.405, 2.092, 5.383], [7.59, 1.053, 7.439], [3.332, 6.88, 9.921], [8.527, 1.688, 3.086], [1.31, 1.635, 9.464], [3.87, 9.014, 8.669], [2.865, 6.316, 4.623], [10.013, 9.298, 10.879], [3.79, 6.95, 1.514], [10.169, 3.989, 10.205], [5.959, 5.989, 10.794], [0.962, 3.734, 7.935], [10.676, 5.944, 8.652], [6.353, 9.807, 9.822], [4.845, 8.599, 6.2], [3.987, 0.596, 1.93], [9.381, 2.295, 6.153], [10.674, 5.895, 3.675], [1.097, 9.841, 9.388]], "Si": [[7.992, 3.271, 2.838], [0.715, 9.407, 0.023], [3.251, 10.795, 0.536], [1.05, 1.371, 1.266], [4.775, 9.711, 9.84], [9.36, 2.999, 0.362], [5.17, 3.925, 2.528], [6.025, 7.529, 6.705], [0.882, 2.003, 4.436], [7.6, 9.551, 5.329], [3.092, 1.941, 2.463], [2.106, 2.982, 8.955], [3.923, 2.958, 5.212], [6.167, 1.091, 6.631], [10.433, 7.482, 3.426], [9.137, 5.604, 7.925], [10.451, 10.126, 4.635], [2.38, 4.059, 0.802], [4.693, 3.646, 7.453], [4.719, 10.165, 6.001], [0.449, 4.577, 9.297], [3.912, 6.011, 5.862], [2.979, 7.769, 0.325], [9.173, 0.823, 6.807], [3.631, 0.818, 8.356], [3.856, 7.378, 8.448], [6.316, 5.833, 9.136], [9.299, 0.663, 2.053], [10.798, 4.409, 2.783], [0.808, 0.296, 8.548], [4.961, 5.853, 1.187], [8.627, 9.311, 2.516], [9.337, 3.706, 5.359], [2.201, 0.35, 5.825]], "Sr": [[9.704, 6.814, 0.102], [2.782, 8.389, 3.498]]}}, "run_times": ["melt and quench on the learned potential PET-MAD-S 1.6 (with VASP's single points, to correct its pressure), 6 runs (97 to 104 atoms): 5,416 to 6,244 s each on 4 vCPUs (AMD EPYC).", "r²SCAN+rVV10 relaxation in VASP, 6 runs (97 to 104 atoms): 284 to 1,368 s each on 16 vCPUs (AMD EPYC, Intel Xeon).", "r²SCAN response to a field in VASP, 4 runs (97 to 104 atoms): 1,007 to 2,039 s each on 16 vCPUs (AMD EPYC, Intel Xeon).", "r²SCAN+rVV10 force constants in VASP, 4 runs (97 to 104 atoms): 597 to 833 s each on 16 vCPUs (AMD EPYC).", "r²SCAN+rVV10 elastic constants in VASP, 6 runs (97 to 104 atoms): 666 to 1,112 s each on 16 vCPUs (AMD EPYC, Intel Xeon).", "HSE06 levels in VASP, 4 runs (97 to 104 atoms): 154 to 226 s each on 16 vCPUs (AMD EPYC).", "r²SCAN optical spectrum in VASP, 4 runs (97 to 104 atoms): 567 to 1,106 s each on 16 vCPUs (AMD EPYC, Intel Xeon)."]}